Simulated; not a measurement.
{"formula": "SrBi2Nb2O9", "space_group": "Cmc2_1", "property": "second-order optical susceptibility", "method": {"name": "r²SCAN perturbation theory to third order, for the electrons at low frequency with the ions held", "program": "The DFT code, with our own scripts for the figures over directions", "known_error": "In our tests on 17 crystals with gaps over 1.5 eV in r²SCAN, a main entry was typically 15% from the one measured with infrared light and at worst 3 times it, in NaNO₂, and small entries were far rougher."}, "notes": ["The response has local fields but no excitons, and keeps r²SCAN's own gap, which is about 2.8 eV on its k-mesh, though a mesh can miss the band edges.", "d is half of χ⁽²⁾, in Voigt's notation with x, y and z along a, b and c. Symmetry, and Kleinman's at low frequency, gives the entries that aren't listed, and all change sign in the inverted crystal.", "A powder's d is Kurtz and Perry's root mean square over orientations, which ignores phase matching. The largest d is a size, without its sign.", "Miller's ratio is the powder's d over the cube of the mean linear susceptibility.", "Where a cation has a lone pair, as Pb, Bi and Sn can, r²SCAN can greatly overstate the polar distortion, as it did in PbTiO₃ and Sn₂P₂S₆.", "The tests that give the known error had no compound of Bi.", "The values leave out spin–orbit coupling."], "values": {"powder_d_pm_per_V": 7.24, "largest_d_with_pump_and_harmonic_polarised_alike_pm_per_V": 11.6, "light_polarised_for_that_d": "along c", "d_pm_per_V": {"d33": -11.6, "d32": -5.6, "d31": -2.27}, "refractive_indices_for_light_polarised": {"along a": 2.326, "along b": 2.347, "along c": 2.321}, "miller_ratio_pm_per_V": 0.083}, "structure": {"cell": {"a": 24.981, "b": 5.573, "c": 5.591}, "sites": [["Sr", "4a", 0, 0.25, 0], ["Bi", "8b", 0.1998, 0.2188, 0.078], ["Nb", "8b", 0.0835, 0.2504, 0.4966], ["O", "4a", 0, 0.297, 0.4636], ["O", "8b", 0.0675, 0.0188, 0.7378], ["O", "8b", 0.0847, 0.4754, 0.1987], ["O", "8b", 0.1567, 0.1833, 0.4613], ["O", "8b", 0.2501, 0.479, 0.2829]], "relaxed_in": "r²SCAN", "starting_structure": "a calculated one from the Materials Project"}, "ground_state": {"method": "r²SCAN", "program": "dft", "energy_above_hull_meV_per_atom": 0, "magnetic_order": "none"}, "notes_on_the_results": {"notes": ["The remaining notes are on the crystal's structure and ground state.", "Without spin–orbit coupling, a wide gap in r²SCAN of an oxide of Bi is typically within about 10% of the measured edge of absorption."]}, "run_times": {"this_property": ["r²SCAN DFPT Raman tensors and χ⁽²⁾ with their ground state (28 atoms, 4×4×4 k-mesh, further k-points of its own for the field's response): 3.9 min on 16 vCPUs (AMD EPYC)."]}}